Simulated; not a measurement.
{"formula": "TiAu8Zn2", "space_group": "C2/m", "property": "magnetic ground state among collinear orders", "method": {"name": "r²SCAN", "program": "dft", "known_error": "On metals with no moment on V to Ni or in an f shell in our tests, it told rightly whether a magnet has a net moment or is an antiferromagnet in 4 of 7, gave moments to 7 of 18 that have no magnetic order, and made weak magnets' moments several times too large. Its competing phases and elements may have used any of our builds. Put on one zero, their energies agreed within 0.13 meV per atom in nine of ten, but about one magnetic run in fifty ended in another state."}, "notes": ["The moments are spins alone, and a site's is that within a sphere whose radius is about 0.4 of its atom's shortest bond.", "The values with spin–orbit coupling rest on a further run, with no atom moved and the spins started along c. All the others leave it out."], "caution": "Some of these results are doubtful; see the notes after them.", "structure": {"cell": {"a": 14.489, "b": 3.986, "c": 6.667, "beta": 107.5}, "sites": [["Ti", "2a", 0, 0, 0], ["Au", "4i", 0.1056, 0, 0.4549], ["Au", "4i", 0.1773, 0, 0.9078], ["Au", "4i", 0.3593, 0, 0.8101], ["Au", "4i", 0.4595, 0, 0.2702], ["Zn", "4i", 0.2773, 0, 0.3444]], "relaxed_in": "r²SCAN", "starting_structure": "a calculated one from the Alexandria database"}, "values": {"magnetic_order": "antiferromagnetic", "kind_of_order_is_decided_in_this_method": false, "net_moment_μB_per_formula_unit": 0.0, "site_moments_μB": {"Ti": [0.49, -0.49]}, "with_spin_orbit": {"sizes_of_spin_moments_μB": {"Ti": 0.3}}, "without_it_on_the_same_k_points": {"sizes_of_spin_moments_μB": {"Ti": 0.48}}, "list_of_orders": [{"order": "parallel spins (0.3 μB on Ti)", "energy_meV_per_magnetic_atom": 0}, {"order": "spins opposed in none of the Ti–Ti pairs at 4.01 Å, all at 6.65 Å and all at 7.48 Å (0.4 μB on Ti)", "energy_meV_per_magnetic_atom": 0.3}, {"order": "the ground state's order (spins opposed in all of the Ti–Ti pairs at 4.01 Å, none at 6.65 Å and half at 7.48 Å)", "energy_meV_per_magnetic_atom": 2.2}, {"order": "spins opposed in none of the Ti–Ti pairs at 4.01 Å, none at 6.65 Å and all at 7.48 Å (0.3 μB on Ti)", "energy_meV_per_magnetic_atom": 3.8}]}, "ground_state": {"method": "r²SCAN", "program": "dft", "energy_above_hull_meV_per_atom": 31}, "notes_on_the_results": {"notes": ["By their coarse meshes of k-points, the list's energies can be several meV off.", "The magnetic order is undecided, since the lowest states are too close to rank with confidence. One of them has a net moment of 0.5 μB per formula unit, and the values are for another. Spins are opposed in all of the Ti–Ti pairs at 3.99 Å. The spins form alternating (110) layers, 3.8 Å apart. DFT often gives a metal weak moments that the real one lacks, so this one's may not be real.", "This is the lowest state found from eight collinear starts. The list's distances and energies, per Ti, are from rougher runs with fewer k-points, on the structure relaxed from parallel spins. With the two compared states relaxed and with the full k-points, this state lies 0.9 meV per Ti below parallel spins. The list leaves out further states, from +4.5 up."]}}